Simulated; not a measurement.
{"material": "Pm-3m LuPd(100) on Fd-3m HfMo₂(100)", "family": "joints between two conductors", "design": {"substrate": "HfMo2", "film": "LuPd", "fit": 1}, "method": "One abrupt interface between two stoichiometric slabs in vacuum, at 0 K, with the film strained to the substrate. Indices are on the axes of each space group's standard setting. Each crystal was relaxed beforehand in r²SCAN+rVV10 in VASP. The learned potential PET-MAD ranked its faces and endings, and with D3 chose the arrangement, and but for magnetic metals and some other magnets set the film's thinning and inner displacements and each slab's far face, which DFT holds as they are. r²SCAN+rVV10 in our DFT code (PAW, 480 eV, dipole correction) relaxed up to 6 Å on each side of the interface, and the same atoms of each slab alone, for up to three pairs of endings. The values are those of the pair with the highest work of separation less the cost of its two cuts, which is the potential's less what the bare slabs gain in DFT.", "check_against_measurements": {"summary": "The works were compared with published values for 30 pairs. The 6 pairs of solid elements, whose values rest on estimated surface energies, were 0.27 J/m² off (root mean square), but the 24 of a metal on a carbide, nitride or boride, mostly measured as liquid drops and then raised by 28% (the median by which the solid metals' calculated surface energies exceed their liquids' measured surface tensions), were 1.3 J/m² too high on average, and their differences hardly beat predicting none (1.15 against 1.26 J/m²). The work functions of 41 faces, nearly all of elements, were 0.31 eV off, and 0.11 eV too low on average. Works between other compounds, and the distance, are unchecked. About a fifth of the library was added after this comparison: most of its magnets, ordered alloys and semimetals, every crystal of over 24 atoms, and those with Pr, Nd or a noble gas.", "properties": {"work of separation": {"bar": "missed, with an error in a change of 1.18 J/m², against a bar of 0.45 and 1.44 for predicting no change", "least_change_taken_as_resolved": "1.45 J/m²"}, "contact potential": {"bar": "missed, with an error in a change of 0.41 eV, against a bar of 0.30 and 0.82 for predicting no change", "least_change_taken_as_resolved": "0.45 eV"}}}, "known_limit": "Where our DFT code holds a lanthanide's 4f shell in the core, it uses pslibrary's PAW files with an added f projector. That projector was set by agreement with VASP, so a repeat in VASP isn't wholly independent.", "warnings": ["The 4f electrons of Lu are held in the core, as for a trivalent atom, by pslibrary's PAW files with an added f projector that was set by agreement with VASP.", "Nothing tests how far the two crystals would react in time, or whether this interface could be grown. Other faces, endings or oxygen contents can give very different values."], "caution": "Some of these results are doubtful; see the notes after them.", "substrate": {"formula": "HfMo2", "space_group": "Fd-3m", "lattice_lengths_A": [7.535, 7.535, 7.535], "face": "(100)", "cells_in_the_ending": 1, "outer_planes_before_relaxing": "Hf, Mo₂ at 0.9 Å, Hf at 1.9 Å, Mo₂ at 2.8 Å", "on_the_relaxed_bare_face": "each element's outermost atom lies at a depth of 0.0 Å for Hf and 0.7 Å for Mo", "bare_work_function_eV": 3.73}, "film": {"formula": "LuPd", "space_group": "Pm-3m", "lattice_lengths_A": [3.395, 3.395, 3.395], "face": "(100)", "cells_in_the_ending": 1, "outer_planes_before_relaxing": "Pd, Lu at 1.7 Å", "on_the_relaxed_bare_face": "each element's outermost atom lies at a depth of 0.0 Å for Pd and 1.4 Å for Lu", "note": "The lattice lengths are the unstrained crystal's, and the bare levels the strained film's.", "bare_work_function_eV": 4.57}, "fit": "5 cells of LuPd(100) on 2 of HfMo₂(100), with [02-1] along [001], in 56.8 Å² and 82 atoms; the film is strained by −0.8% and −0.8% in the plane and +1.0% along its normal", "values": {"work_of_separation_J_per_m2": 3.65, "shortest_distance_across_A": 2.55, "contact_potential_eV": 0.84}, "standard_errors": {"work_of_separation_J_per_m2": 0.04, "contact_potential_eV": 0.01, "shortest_distance_across_A": 0.01}, "definitions": {"work_of_separation_J_per_m2": "The energy to part the interface into two relaxed slabs, with the film still strained.", "shortest_distance_across_A": "The shortest distance between an atom of the substrate and one of the film.", "contact_potential_eV": "The film's work function less the substrate's, on the bare faces that join.", "standard_errors": "Rough allowances for tied endings, a field in a slab, charge in r²SCAN's bands or a semimetal's gap on the k-mesh. They aren't statistical, and leave out the method's own error."}, "search": ["the learned potential PET-MAD, with D3's dispersion, relaxed 48 placings of 6 pairs of endings, and has a work of separation of 3.74 J/m² for this one", "HfMo₂ ends, before relaxing and in one cell of its face, in Hf, Mo₂ at 0.9 Å, Hf at 1.9 Å, Mo₂ at 2.8 Å", "LuPd ends, before relaxing and in one cell of its face, in Pd, Lu at 1.7 Å"], "other_endings": ["in the same DFT with HfMo₂ ending in Mo₂, Hf at 0.9 Å, Mo₂ at 1.9 Å, Hf at 2.8 Å, which ranks 0.07 J/m² behind: contact potential +0.81 eV and work of separation 3.57 J/m², with a bare work function of 3.76 eV for HfMo₂ and Pd–Mo nearest across (its joined cell's furthest atom, of Pd, moved 1.17 Å)", "in the same DFT with HfMo₂ ending in Mo, Hf at 0.9 Å, Mo₂ at 1.9 Å, Hf at 2.8 Å (the cut goes through a plane of Mo₂, and leaves it partly filled, with Mo) and LuPd ending in Lu, Pd at 1.7 Å, which ranks 0.43 J/m² behind: contact potential −0.03 eV and work of separation 3.48 J/m², with a bare work function of 3.78 eV for HfMo₂, a bare work function of 3.75 eV for LuPd and Lu–Mo nearest across (its joined cell's furthest atom, of Mo, moved 2.45 Å; less sure, for a rearranged joined cell and a rearranged bare slab)", "another pair of endings ties with the first, in this ranking or in the potential's alone, so its values could have come first"], "bonding": "shortest distance across 2.55 Å (Pd–Hf, the film's atom first); contacts within 1.17 times their covalent radii and 0.7 Å of both atoms' shortest: Pd–Hf 14.1 per nm² at 2.55–3.17 Å, Pd–Mo 15.9 per nm² at 2.64–3.00 Å, Lu–Hf 1.8 per nm² at 3.33 Å", "structure": {"cell_A": [[5.328, 5.328, 0.0], [-5.328, 5.328, 0.0], [0.0, 0.0, 38.4]], "symbols": "Mo Mo Hf Mo Mo Hf Mo Mo Hf Mo Mo Hf Mo Mo Hf Mo Mo Hf Mo Mo Hf Mo Mo Hf Mo Mo Hf Mo Mo Hf Mo Mo Hf Mo Mo Hf Mo Mo Hf Mo Mo Hf Lu Pd Lu Pd Lu Pd Lu Pd Lu Pd Lu Pd Lu Pd Lu Pd Lu Pd Lu Pd Lu Pd Lu Pd Lu Pd Lu Pd Lu Pd Lu Pd Lu Pd Lu Pd Lu Pd Lu Pd", "substrate_atoms": 42, "positions_from_the_learned_potential_A": [[-2.66, 6.46, 6.67], [2.67, 4.16, 6.65], [-5.32, 5.33, 7.52], [1.33, 2.67, 8.38], [-1.32, 7.99, 8.38], [-2.66, 5.33, 9.37], [0.0, 4.0, 10.27], [0.0, 1.33, 10.26], [2.66, 2.67, 11.21], [-1.33, 5.33, 12.14], [-4.0, 5.33, 12.14], [-0.0, 2.66, 13.09], [-2.67, 6.66, 14.04], [2.68, 3.99, 14.02], [-0.01, 0.03, 14.95], [1.36, 2.65, 15.9], [-1.32, 8.0, 15.93], [-2.69, 5.33, 16.8], [-0.0, 3.86, 17.72], [-0.06, 1.31, 17.84], [-2.56, 7.87, 18.63], [2.67, 6.46, 6.67], [-2.66, 4.16, 6.65], [0.01, 5.33, 7.52], [1.33, 8.0, 8.38], [-1.32, 2.67, 8.38], [2.67, 5.33, 9.37], [0.0, 9.32, 10.27], [0.0, 6.66, 10.26], [-2.66, 2.67, 11.21], [4.0, 5.33, 12.14], [1.33, 5.33, 12.14], [-0.0, 7.99, 13.09], [2.66, 6.66, 14.01], [-2.69, 4.0, 14.02], [-0.0, 5.3, 14.93], [1.28, 8.01, 15.87], [-1.38, 2.66, 15.86], [2.66, 5.34, 16.76], [-0.09, 9.51, 17.79], [0.01, 6.54, 17.66], [2.49, 8.14, 18.46], [-2.87, 3.65, 31.75], [3.53, 6.84, 30.18], [-2.87, 3.65, 28.39], [3.53, 6.84, 26.7], [-2.87, 3.65, 24.99], [3.69, 6.86, 23.2], [-2.82, 3.64, 21.63], [3.79, 6.75, 20.16], [0.33, 2.58, 31.75], [-3.93, 5.78, 30.18], [0.33, 2.58, 28.39], [-3.93, 5.78, 26.7], [0.33, 2.58, 24.99], [-4.06, 5.77, 23.21], [0.5, 2.78, 21.21], [-3.83, 5.53, 19.78], [1.4, 5.78, 31.75], [2.46, 3.65, 30.18], [1.4, 5.78, 28.39], [2.46, 3.65, 26.7], [1.4, 5.78, 24.99], [2.43, 3.64, 23.34], [1.4, 5.89, 21.78], [1.84, 4.96, 19.35], [4.59, 4.71, 31.75], [0.33, 7.91, 30.18], [4.59, 4.71, 28.39], [0.33, 7.91, 26.7], [4.59, 4.71, 24.99], [0.28, 7.99, 23.28], [4.49, 4.57, 21.39], [0.19, 7.77, 20.07], [-1.8, 6.85, 31.75], [-0.74, 4.71, 30.18], [-1.8, 6.85, 28.39], [-0.74, 4.71, 26.7], [-1.8, 6.84, 24.99], [-0.69, 4.64, 23.29], [-1.89, 6.78, 21.75], [-1.05, 5.09, 19.81]], "relaxed_positions_A": [[-2.66, 6.46, 6.67], [2.67, 4.16, 6.65], [-5.32, 5.33, 7.52], [1.33, 2.67, 8.38], [-1.32, 7.99, 8.38], [-2.66, 5.33, 9.37], [0.0, 4.0, 10.27], [0.0, 1.33, 10.26], [2.66, 2.67, 11.21], [-1.33, 5.33, 12.14], [-4.0, 5.33, 12.14], [0.0, 2.66, 13.09], [-2.67, 6.67, 14.03], [2.67, 3.98, 14.02], [-0.01, 0.0, 14.99], [1.33, 2.64, 15.92], [-1.33, 7.98, 15.95], [-2.69, 5.32, 16.78], [0.03, 3.88, 17.83], [-0.04, 1.31, 17.9], [-2.53, 7.82, 18.66], [2.67, 6.46, 6.67], [-2.66, 4.16, 6.65], [0.01, 5.33, 7.52], [1.33, 8.0, 8.38], [-1.32, 2.67, 8.38], [2.67, 5.33, 9.37], [0.0, 9.32, 10.27], [0.0, 6.66, 10.26], [-2.66, 2.67, 11.21], [4.0, 5.33, 12.14], [1.33, 5.33, 12.14], [0.0, 7.99, 13.09], [2.66, 6.66, 14.02], [-2.68, 4.0, 14.02], [-0.0, 5.3, 14.98], [1.27, 8.0, 15.9], [-1.36, 2.65, 15.9], [2.66, 5.32, 16.75], [-0.11, 9.51, 17.87], [0.03, 6.49, 17.75], [2.44, 8.1, 18.47], [-2.85, 3.72, 31.74], [3.54, 6.91, 30.17], [-2.85, 3.72, 28.38], [3.54, 6.91, 26.69], [-2.85, 3.71, 24.98], [3.68, 6.91, 23.24], [-2.81, 3.7, 21.67], [3.8, 6.89, 20.25], [0.35, 2.65, 31.74], [-3.92, 5.84, 30.17], [0.35, 2.65, 28.38], [-3.92, 5.85, 26.69], [0.35, 2.65, 24.98], [-4.04, 5.83, 23.24], [0.53, 2.8, 21.31], [-3.73, 5.53, 19.78], [1.41, 5.85, 31.74], [2.48, 3.71, 30.17], [1.41, 5.85, 28.38], [2.48, 3.71, 26.69], [1.41, 5.85, 24.98], [2.46, 3.73, 23.34], [1.41, 5.95, 21.75], [1.99, 4.92, 19.39], [4.61, 4.78, 31.74], [0.35, 7.98, 30.17], [4.61, 4.78, 28.38], [0.35, 7.98, 26.69], [4.61, 4.78, 24.98], [0.3, 8.04, 23.31], [4.55, 4.69, 21.44], [0.18, 7.85, 20.17], [-1.78, 6.91, 31.74], [-0.72, 4.78, 30.17], [-1.78, 6.91, 28.38], [-0.72, 4.78, 26.69], [-1.78, 6.91, 24.98], [-0.67, 4.72, 23.29], [-1.86, 6.85, 21.77], [-0.93, 5.08, 19.97]], "largest_force_eV_per_A": 0.075}, "notes_on_the_results": {"warnings": ["The joined cell has rearranged, moving an atom of Pd in LuPd by 1.4 Å, and another search could end elsewhere."]}, "run_times": ["structure search with the learned potential PET-MAD and D3 (82 atoms): 131 s on 16 vCPUs (AMD EPYC).", "r²SCAN+rVV10 relaxation of a slab in our DFT code, 5 runs (40 to 82 atoms): 161 to 851 s each on 16 vCPUs (Intel Xeon).", "r²SCAN+rVV10 single point of a slab in our DFT code, 5 runs (40 to 82 atoms): 127 to 829 s each on 16 vCPUs (Intel Xeon).", "r²SCAN+rVV10 relaxation of a slab in our DFT code, 5 runs (42 atoms): 53 to 235 s each on 16 vCPUs (AMD EPYC, Intel Xeon).", "r²SCAN+rVV10 single point of a slab in our DFT code, 3 runs (42 atoms): 43 to 61 s each on 16 vCPUs (AMD EPYC, Intel Xeon)."]}